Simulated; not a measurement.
{"formula": "ZrP2O7", "space_group": "Pnnm", "property": "point defect", "of": {"defect": "Al on Zr's site"}, "method": {"name": "DD-RSH-CAM supercell at one k-point, with the atoms held where r²SCAN left them after a search in PBEsol, and corrected for its size", "program": "VASP 6.6.1, with our DFT code for the band gap and the permittivities, and pydefect 0.10.1 for the correction", "known_error": "Four deep acceptors' levels were 0.4 to 1.2 eV deeper than measured."}, "notes": ["Charges from +1 to −1 were calculated, in a supercell of 80 atoms whose images lie 10.9 Å apart. There, at one mean-value k-point, away from Γ, VASP relaxed nine defect structures with PBEsol, and then, with r²SCAN, the best at each charge that the defect held. A relaxation stops, often at its first step in the second functional, once it is predicted to gain under 4 meV more in the first or 8 meV in the second, and that gain is counted. One that runs out of steps may have up to 50 meV left. The size correction (after Kumagai and Oba) uses a static permittivity of 7.8 to 8.3 by axis.", "VASP then ran DD-RSH-CAM on three of the defect's structures and on the perfect cell, with the atoms held. Those are the states that were stable in r²SCAN or might become so, and the hybrid hasn't tested any other charge. The valence-band top is the perfect cell's highest level, moved by r²SCAN's step from its k-point to the true top, and the gap of 9.0 eV is DD-RSH-CAM's by our DFT code. DD-RSH-CAM's share of exact exchange falls from 100% at short range to 37% at long range, which is the inverse of the crystal's electronic permittivity, and is half way between at 0.4 Å. Where a band edge is made of d levels whose shell isn't full, DD-RSH-CAM's gap can be far too wide: by 1 to 3 eV in the monoxides from MnO to NiO (Liu et al., 2020, J. Phys.: Condens. Matter 32, 015502). In our tests it is 0.7 eV too wide in TiO₂, whose shell is empty, and in LiCoO₂, whose cobalt has no moment, it is 6.5 eV where HSE06 gives 4.2.", "Only the nearest neighbours are listed, so longer bonds may be left out.", "The remaining notes are on the crystal's structure and ground state.", "A real form can lie above another if it is made at high pressure or temperature. DFT can also misrank two forms, as r²SCAN puts rutile above anatase, and hcp Co above bcc.", "The gap in r²SCAN is typically 20 to 30% too narrow, by our tests."], "caution": "Some of these results are doubtful; see the notes after them.", "structure": {"cell": {"a": 6.797, "b": 8.482, "c": 5.442}, "sites": [["Zr", "2a", 0, 0, 0], ["P", "4g", 0.1889, 0.3932, 0], ["O", "2c", 0, 0.5, 0], ["O", "4g", 0.1189, 0.2242, 0], ["O", "8h", 0.198, 0.933, 0.2691]], "relaxed_in": "r²SCAN", "starting_structure": "a measured one from the Crystallography Open Database"}, "values": {"host_band_gap_eV": 9.02, "stable_charges": [0, -1], "further_charges_may_be_stable": true, "transition_levels": [{"charges": "0/-1", "above_valence_band_eV": 2.87, "below_conduction_band_eV": 6.15}]}, "ground_state": {"method": "r²SCAN", "program": "our DFT code", "energy_above_hull_meV_per_atom": 19, "magnetic_order": "none"}, "notes_on_the_results": {"notes": ["The perfect crystal gains by a distortion that a defect or a carrier set off in another calculation, so it is probably unstable at 0 K, and these numbers are for the undistorted form.", "As the Fermi level rises through the gap, the defect's charge goes from 0 to −1. (0/−1) lies 2.87 eV above the valence-band top and 6.15 eV below the conduction-band bottom. No positive state was found to be stable in the gap (but no starting structure put a second hole into the first one's distortion).", "Counting from the valence-band top, the study from r²SCAN's energies, in HSE06's gap of 6.1 eV, has (0/−1) at 1.95 eV. That puts (0/−1) 4.12 eV below HSE06's conduction-band bottom. That study's energy at a charge of 0 isn't plain r²SCAN's, whose self-interaction tends to spread a carrier. The trapped hole's energy is taken from its orbital, as calculated in the same structure without that carrier.", "At a charge of −1, it has 6 O at 1.93 Å, where Zr had 6 O at 2.07 Å. At a charge of 0, with one unpaired electron and 82% of the atoms' spin on one O, it has 5 O at 1.81 to 1.90 Å, where Zr had 6 O at 2.07 Å (of which 1 O is now 2.38 Å away).", "At a charge of 0, DD-RSH-CAM leaves a force of 2.1 eV/Å, net of any in the perfect cell, on an atom, so that state might gain up to some tenths of an eV by relaxing. With self-interaction taken out, the study in r²SCAN traps a hole 1.95 eV from the valence-band top, at a charge of 0. Methods can differ by half an eV or more on such a carrier, even on one structure.", "The remaining notes are on the crystal's structure and ground state.", "Its volume ends 6% larger than in the measured structure from which it began, which is beyond the usual error.", "The crystal lies 19 meV per atom above another structure of this formula, one built by analogy with a form of HfP₂O₇, in space group P2_1/c."]}, "run_times": {"this_property": ["Our DFT code, r²SCAN DFPT permittivity and Born charges with their ground state (20 atoms, 36 k-points, further k-points of its own for the field's response): 10 s on 16 vCPUs (AMD EPYC).", "Our DFT code, RPA@r²SCAN dielectric matrix at one q-point with its ground state (20 atoms, 2 k-points, 1,309 empty bands, 150 eV screening cutoff): 23 s on 16 vCPUs (AMD EPYC).", "Our DFT code, DD-RSH-CAM single point (20 atoms, 24 k-points): 50 s on 16 vCPUs (AMD EPYC).", "Our DFT code, DD-RSH-CAM's screened stand-in single point with band energies (20 atoms, 24 k-points, bands at 3 k-points): 2.3 min on 16 vCPUs (Intel Xeon).", "Our DFT code, r²SCAN single point (20 atoms, 36 k-points): 9 s on 4 vCPUs (Intel Xeon).", "Our DFT code, HSE06 single point with band energies (20 atoms, 24 k-points, bands at 3 k-points): 65 s on 16 vCPUs (Intel Xeon).", "Our DFT code, r²SCAN single point with band energies (20 atoms, 90 k-points, bands at 4 k-points): 20 s on 4 vCPUs (Intel Xeon).", "Our DFT code, r²SCAN DFPT Γ-point phonons, permittivity and Born charges with their ground state (20 atoms, 36 k-points, further k-points of its own for the field's response): 35 s on 16 vCPUs (AMD EPYC).", "pydefect, finite-size charge corrections, 17 runs: 2 to 4 s each on 4 vCPUs (AMD EPYC), summing to 52 s.", "Its runs, timed or not, include those on the perfect crystal, and the semilocal search for the defect's structures."]}}